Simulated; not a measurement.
{"formula": "MnAl", "space_group": "P4/mmm", "property": "pair of antisites", "of": {"defect": "Al and Mn on each other's sites", "charge": 0}, "method": {"name": "r²SCAN supercell, relaxed in a fixed cell", "program": "dft", "known_error": "It wasn't checked against measurement; in seven tests a larger cell changed it by up to 0.34 eV, and may change it by more where the two atoms aren't neighbours or leave their sites."}, "notes": ["Two nearby atoms of unlike elements, from among Al and Mn, were exchanged in an antiferromagnetic supercell of 64 atoms that repeats every 10.6 Å, and all atoms were relaxed in the fixed cell.", "The remaining notes are on the crystal's structure and ground state.", "r²SCAN can give a metal moments that are too large, or that the real one lacks, and can choose the wrong order.", "r²SCAN's large moments on Mn made several metals' volumes over 5% too large in our tests."], "caution": "The crystal's structure or ground state is in some doubt; see the notes after the results.", "values": {"energy_to_exchange_two_nearby_atoms_eV": 1.1}, "structure": {"cell": {"a": 2.784, "c": 3.584}, "sites": [["Mn", "1a", 0, 0, 0], ["Al", "1d", 0.5, 0.5, 0.5]], "relaxed_in": "r²SCAN", "starting_structure": "a calculated one from the Materials Project"}, "ground_state": {"method": "r²SCAN", "program": "dft", "energy_above_hull_meV_per_atom": 0, "magnetic_order": "antiferromagnetic"}, "notes_on_the_results": {"notes": ["The pair is Al–Mn (2.66 Å), whose exchange takes 1.10 eV.", "The mean distance to the atoms that were nearest to each site goes from 2.70 to 2.70 Å with Mn on Al's site (5 Al and 7 Mn, which end at 2.59 to 2.77 Å) and from 2.70 to 2.72 Å with Al on Mn's site (5 Mn and 7 Al).", "The exchanged atoms' moments: Mn +3.5 μB, against +3.2 on its own site. Each is counted in a sphere whose size follows the atom's shortest bond, so part of a change can come from that. It has a net moment of 0.42 μB.", "A learned potential (PET-OMat) gave DFT its first guess, and found no other low minimum by pushing the atoms around this pair, leaving aside any in which it goes back.", "The remaining notes are on the crystal's structure and ground state.", "The crystal's relaxation began in space group Pm-3m with 2 atoms in the primitive cell, and didn't keep that symmetry.", "Against the structure on which the magnetic orders were first compared, the lowest one's relaxation strains the crystal by up to 16.8%."]}, "run_times": {"this_property": ["The learned potential PET-OMat, relaxations of a supercell with an antisite pair (64 atoms, 1 defect position): 20 s on 16 vCPUs (AMD EPYC).", "r²SCAN relaxation in a fixed cell, 2 runs (64 atoms, 16 k-points, spin-polarised): 68 s (4 steps) and 87 s (5 steps) on 16 vCPUs (AMD EPYC).", "r²SCAN single point, 2 runs (64 atoms, spin-polarised): 47 s (16 k-points) and 7.5 min (192 k-points) on 16 vCPUs (AMD EPYC).", "r²SCAN single point, 2 runs (4 atoms, spin-polarised): 7 s (256 k-points) and 14 s (3,072 k-points) on 4 vCPUs (AMD EPYC).", "Together these used 3.0 vCPU-hours.", "Its runs, timed or not, include those on the perfect crystal."]}}